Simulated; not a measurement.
{"formula": "InBF4", "space_group": "Pmn2_1", "property": "infrared spectrum", "method": {"name": "r²SCAN, from the harmonic vibrations at Γ and the Born charges", "program": "dft", "known_error": "In our tests of r²SCAN on 200 measured infrared and Raman lines of 41 crystals, half of the frequencies were within 1.6% and nine in ten within 7%, soft ones worst, but no intensity was compared with a measurement."}, "notes": ["By symmetry, the optical modes are 7A2, seen in Raman spectra alone; and 10A1 + 6B1 + 10B2, seen in both Raman and infrared spectra.", "Only a few kinds of bond are examined in naming a mode's motion, so it may also stretch others.", "The lines are at their harmonic, transverse frequencies, and a negative one is imaginary. Stability away from Γ wasn't calculated. Intensities are areas, averaged over directions and for a mole of the formula as it's written. A relative one has the largest as 100, and is null where symmetry forbids the line. Brackets give the direction of the field that is absorbed. Only the main shares of the kinetic energy are given.", "The remaining notes are on the crystal's structure and ground state.", "The gap of a halide in r²SCAN is typically 25 to 35% too narrow, by our tests."], "caution": "Some of these results are doubtful; see the notes after them.", "values": {"infrared_active_lines": 26, "strongest_line_cm-1": 1042, "its_intensity_km_per_mol": 816, "total_intensity_km_per_mol": 2653, "highest_polar_longitudinal_frequency_cm-1": 1123, "lines": [{"frequency_cm-1": -25, "symmetry": "A2", "relative_intensity": null, "raman_active": true, "kinetic_energy": "F 99%", "motion": "turns BF₄ groups"}, {"frequency_cm-1": 20, "symmetry": "B1 (∥ a)", "relative_intensity": 0, "raman_active": true, "kinetic_energy": "F 94%", "motion": "turns BF₄ groups"}, {"frequency_cm-1": 29, "symmetry": "A2", "relative_intensity": null, "raman_active": true, "kinetic_energy": "In 69%, F 30%"}, {"frequency_cm-1": 31, "symmetry": "A1 (∥ c)", "relative_intensity": 0, "raman_active": true, "kinetic_energy": "In 64%, F 31%"}, {"frequency_cm-1": 36, "symmetry": "B2 (∥ b)", "relative_intensity": 0, "raman_active": true, "kinetic_energy": "In 57%, F 38%"}, {"frequency_cm-1": 46, "symmetry": "B1 (∥ a)", "relative_intensity": 0, "raman_active": true, "kinetic_energy": "F 100%", "motion": "turns BF₄ groups"}, {"frequency_cm-1": 50, "symmetry": "A1 (∥ c)", "relative_intensity": 2, "raman_active": true, "kinetic_energy": "F 78%, In 18%"}, {"frequency_cm-1": 51, "symmetry": "B2 (∥ b)", "relative_intensity": 1, "raman_active": true, "kinetic_energy": "F 63%, In 31%"}, {"frequency_cm-1": 63, "symmetry": "B1 (∥ a)", "relative_intensity": 11, "raman_active": true, "kinetic_energy": "F 57%, In 38%"}, {"frequency_cm-1": 64, "symmetry": "A1 (∥ c)", "relative_intensity": 2, "raman_active": true, "kinetic_energy": "F 74%, In 21%"}, {"frequency_cm-1": 65, "symmetry": "A2", "relative_intensity": null, "raman_active": true, "kinetic_energy": "F 90%", "motion": "shifts BF₄ groups"}, {"frequency_cm-1": 66, "symmetry": "B2 (∥ b)", "relative_intensity": 2, "raman_active": true, "kinetic_energy": "F 81%, In 16%", "motion": "turns BF₄ groups"}, {"frequency_cm-1": 89, "symmetry": "A2", "relative_intensity": null, "raman_active": true, "kinetic_energy": "F 69%, In 30%", "motion": "turns BF₄ groups"}, {"frequency_cm-1": 98, "symmetry": "B2 (∥ b)", "relative_intensity": 4, "raman_active": true, "kinetic_energy": "F 57%, In 39%"}, {"frequency_cm-1": 101, "symmetry": "A1 (∥ c)", "relative_intensity": 9, "raman_active": true, "kinetic_energy": "F 56%, In 40%"}, {"frequency_cm-1": 330, "symmetry": "B1 (∥ a)", "relative_intensity": 0, "raman_active": true, "kinetic_energy": "F 100%", "motion": "bends BF₄ groups"}, {"frequency_cm-1": 332, "symmetry": "A2", "relative_intensity": null, "raman_active": true, "kinetic_energy": "F 100%", "motion": "bends BF₄ groups"}, {"frequency_cm-1": 361, "symmetry": "A1 (∥ c)", "relative_intensity": 0, "raman_active": true, "kinetic_energy": "F 100%", "motion": "bends BF₄ groups"}, {"frequency_cm-1": 366, "symmetry": "B2 (∥ b)", "relative_intensity": 0, "raman_active": true, "kinetic_energy": "F 100%", "motion": "bends BF₄ groups"}, {"frequency_cm-1": 503, "symmetry": "A2", "relative_intensity": null, "raman_active": true, "kinetic_energy": "F 92%", "motion": "bends BF₄ groups"}, {"frequency_cm-1": 505, "symmetry": "B1 (∥ a)", "relative_intensity": 0, "raman_active": true, "kinetic_energy": "F 91%", "motion": "bends BF₄ groups"}, {"frequency_cm-1": 508, "symmetry": "B2 (∥ b)", "relative_intensity": 0, "raman_active": true, "kinetic_energy": "F 92%", "motion": "bends BF₄ groups"}, {"frequency_cm-1": 508, "symmetry": "A1 (∥ c)", "relative_intensity": 0, "raman_active": true, "kinetic_energy": "F 92%", "motion": "bends BF₄ groups"}, {"frequency_cm-1": 528, "symmetry": "A1 (∥ c)", "relative_intensity": 1, "raman_active": true, "kinetic_energy": "F 93%", "motion": "bends BF₄ groups"}, {"frequency_cm-1": 533, "symmetry": "B2 (∥ b)", "relative_intensity": 2, "raman_active": true, "kinetic_energy": "F 92%", "motion": "bends BF₄ groups"}, {"frequency_cm-1": 764, "symmetry": "A1 (∥ c)", "relative_intensity": 2, "raman_active": true, "kinetic_energy": "F 100%", "motion": "stretches B–F symmetrically"}, {"frequency_cm-1": 764, "symmetry": "B2 (∥ b)", "relative_intensity": 0, "raman_active": true, "kinetic_energy": "F 100%", "motion": "stretches B–F symmetrically"}, {"frequency_cm-1": 994, "symmetry": "A1 (∥ c)", "relative_intensity": 54, "raman_active": true, "kinetic_energy": "B 82%, F 18%", "motion": "stretches B–F antisymmetrically"}, {"frequency_cm-1": 1002, "symmetry": "B2 (∥ b)", "relative_intensity": 67, "raman_active": true, "kinetic_energy": "B 81%, F 19%", "motion": "stretches B–F antisymmetrically"}, {"frequency_cm-1": 1035, "symmetry": "A1 (∥ c)", "relative_intensity": 44, "raman_active": true, "kinetic_energy": "B 80%, F 20%", "motion": "stretches B–F antisymmetrically"}, {"frequency_cm-1": 1042, "symmetry": "B1 (∥ a)", "relative_intensity": 100, "raman_active": true, "kinetic_energy": "B 80%, F 20%", "motion": "stretches B–F antisymmetrically"}, {"frequency_cm-1": 1051, "symmetry": "B2 (∥ b)", "relative_intensity": 21, "raman_active": true, "kinetic_energy": "B 80%, F 20%", "motion": "stretches B–F antisymmetrically"}, {"frequency_cm-1": 1061, "symmetry": "A2", "relative_intensity": null, "raman_active": true, "kinetic_energy": "B 81%, F 19%", "motion": "stretches B–F antisymmetrically"}]}, "structure": {"cell": {"a": 7.422, "b": 4.93, "c": 5.549}, "sites": [["In", "2a", 0, 0.2851, 0], ["B", "2a", 0, 0.7568, 0.5025], ["F", "2a", 0, 0.4744, 0.5361], ["F", "2a", 0, 0.8783, 0.7328], ["F", "4b", 0.1533, 0.8361, 0.3737]], "relaxed_in": "r²SCAN", "starting_structure": "a calculated one from the Alexandria database"}, "ground_state": {"method": "r²SCAN", "program": "dft", "energy_above_hull_meV_per_atom": 16, "magnetic_order": "none"}, "notes_on_the_results": {"notes": ["The Born charges, as means over directions and each element's atoms, are 1.75 for In, 2.52 for B and −1.07 for F. A line's dipole needn't follow from the mean Born charges, since their principal values run from −2.02 to −0.52 for F.", "The polar mode at 20 cm⁻¹ is so soft that a small error in the forces would move it far.", "The lowest vibration at Γ, at 25i cm⁻¹, is too near zero to tell whether the crystal would distort.", "The remaining notes are on the crystal's structure and ground state.", "The crystal's relaxation moved far from the starting structure.", "The crystal lies 16 meV per atom above another structure of this formula, a measured one (COD 1511123) in space group Pnma."]}, "run_times": {"this_property": ["r²SCAN DFPT Γ-point phonons, permittivity and Born charges with their ground state (12 atoms, 54 k-points, further k-points of its own for the field's response): 35 s on 16 vCPUs (Intel Xeon)."]}}